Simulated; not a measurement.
{"formula": "ScPt6Cu", "space_group": "P4/mmm", "property": "plasma frequency and Fermi velocity", "method": {"name": "r²SCAN", "program": "The DFT code and BoltzTraP2 26.3.1", "known_error": "In our tests on 28 metals, its plasma frequencies missed the measured ones by 13% in the median and were mostly too high, most of all in the magnets Fe and FeSn, at 1.7 and 2.6 times the measured."}, "notes": ["BoltzTraP2 interpolated the bands from 405 irreducible k-points. The sums over the Fermi surface are at 300 K, without spin–orbit coupling. The plasma frequency is Drude's, unscreened. All electrons are taken to have one mean free path λ, which isn't calculated. Correlations that make electrons heavier are left out."], "structure": {"cell": {"a": 3.921, "c": 7.857}, "sites": [["Sc", "1a", 0, 0, 0], ["Pt", "1c", 0.5, 0.5, 0], ["Pt", "1d", 0.5, 0.5, 0.5], ["Pt", "4i", 0, 0.5, 0.2567], ["Cu", "1b", 0, 0, 0.5]], "relaxed_in": "r²SCAN", "starting_structure": "a calculated one from the Alexandria database"}, "values": {"plasma_frequency_eV": 5.41, "rms_fermi_velocity_1e5_m_per_s": 4.2, "resistivity_times_mean_free_path_1e-16_ohm_m2": 7.76, "lowest_plasma_frequency_eV": 5.15, "highest_plasma_frequency_eV": 5.53, "resistivity_times_mean_free_path_along_best_axis_1e-16_ohm_m2": 7.52, "resistivity_times_mean_free_path_along_worst_axis_1e-16_ohm_m2": 8.27}, "ground_state": {"method": "r²SCAN", "program": "dft", "energy_above_hull_meV_per_atom": 10, "magnetic_order": "none"}, "notes_on_the_results": {"notes": ["The plasma frequency is 5.53 eV in the ab plane and 5.15 along c, with a root mean square of 5.41. On their own k-mesh, these sums have 0.96 states per eV and atom at the Fermi level.", "The resistivity times λ is 7.52 × 10⁻¹⁶ Ω m² in the ab plane and 8.27 along c, with a harmonic mean of 7.76."]}, "run_times": {"this_property": ["r²SCAN single point with band energies, 2 runs (8 atoms, 384 k-points): 16 s (bands at 72 k-points) and 24 s (bands at 168 k-points) on 4 vCPUs (AMD EPYC).", "r²SCAN single point with band energies, 3 runs (8 atoms, 384 k-points): from 9 s (bands at 405 k-points) to 14 s (bands at 320 k-points) on 16 vCPUs (AMD EPYC), summing to 35 s.", "BoltzTraP2, band interpolation and Boltzmann transport, 3 runs (8 atoms): from 6 s (7 bands, 72 irreducible k-points) to 9 s (7 bands, 405 irreducible k-points) on 4 vCPUs (AMD EPYC), summing to 22 s.", "Together these used 13 vCPU-minutes."]}}